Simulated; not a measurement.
{"formula": "Y3PdZn8", "space_group": "R3m", "property": "optical response and colour of a metal", "method": {"name": "r²SCAN", "program": "dft", "known_error": "In our tests on 21 metals, its reflectance near 633 nm missed the measured one by 4 percentage points in the median, but by 19 to 28 in copper, TiN and AuAl₂, and in an earlier test by 38 in VN."}, "notes": ["The spectrum is that of independent particles, without local fields or spin–orbit coupling. The free electrons' damping isn't calculated, but taken as 0.1 eV. The transitions between bands are smeared by 0.1 eV, and their lifetimes, which would smooth peaks and dips, are left out.", "A reflectance is a flat surface's at normal incidence, and the colour is that of its mirror reflection in daylight. They and ε are means over polarisations. The film is free-standing and has that mean ε, and the sunlight is AM1.5G. The sphere is far smaller than the wavelength, and a value for a range is a mean over photon energy. The dip is the lowest clear local minimum from 390 to 750 nm, and its place is only rough.", "The lowest plasmon is taken as the first energy at which ε₁ rises through zero with an ε₂ under 2, or under 5 if that zero is sharp. The strongest peak of energy loss can lie far higher. Over 8 eV ε₁ often grazes zero, so the plasmon can be many eV wide, and another zero could have counted. Its energy hasn't been tested against measurement."], "values": {"unscreened_plasma_energy_of_free_electrons_eV": 3.51, "least_unscreened_plasma_energy_over_polarisations_eV": 3.21, "polarisation_of_plasmon_and_onset": "across c", "lowest_plasmon_eV": 13.38, "interband_onset_eV": null, "reflectance_percent": {"450 nm": 48, "550 nm": 57, "633 nm": 60, "650 nm": 60}, "permittivity_at_633_nm": {"ε1": -6.2, "ε2": 19}, "dip_in_reflectance": {"wavelength_nm": 440, "reflectance_percent": 47}, "interband_ε2": {"0.5 eV": 69, "0.75 eV": 63, "1 eV": 48, "1.25 eV": 35, "1.5 eV": 24, "2 eV": 19, "3 eV": 13, "5 eV": 7.3}, "plasmonic_quality_−ε1/ε2_at_633_nm": 0.32, "colour_CIELAB": {"L*": 80, "a*": 0, "b*": 9, "C*": 9}, "sunlight_absorbed_by_an_opaque_piece_percent": 38, "daylight_through_a_10_nm_film_percent": 27, "width_of_hyperbolic_range_eV": 0.0, "absorption_of_a_small_sphere_in_water_um2_per_um3": {"400 to 700 nm": 18, "700 to 1350 nm": 4.7}, "mean_interband_ε2_from_800_to_2500_nm": 47}, "structure": {"cell": {"a": 5.252, "c": 26.507}, "sites": [["Y", "3a", 0, 0, 0], ["Y", "3a", 0, 0, 0.1265], ["Y", "3a", 0, 0, 0.5134], ["Pd", "3a", 0, 0, 0.6239], ["Zn", "3a", 0, 0, 0.3155], ["Zn", "3a", 0, 0, 0.8189], ["Zn", "9b", 0.167, 0.833, 0.9021], ["Zn", "9b", 0.1672, 0.8328, 0.3984]], "relaxed_in": "r²SCAN", "starting_structure": "a calculated one from the Alexandria database"}, "ground_state": {"method": "r²SCAN", "program": "dft", "energy_above_hull_meV_per_atom": 79, "magnetic_order": "none"}, "notes_on_the_results": {"notes": ["The free electrons' plasma energy is 3.51 eV (3.7 across c and 3.2 along c). The plasmon is given for light polarised across c, where the crystal conducts best. That polarisation's ε₁ first rises through zero at 2.84 eV, but with an ε₂ of 12 that is too damped to count as a plasmon. The lowest zero that is sharp, or has little loss, is the plasmon at 13.38 eV.", "For light polarised across c, the ε₂ of the transitions between bands is already over 1 at 0.3 eV, the lowest energy that is looked at, so no onset is given. A clear window, in which it stays under 1 just above the plasmon, is looked for only where the plasmon lies under 5 eV.", "The absorption of a small sphere of it in water has no strong, clear peak between 0.5 and 5 eV, but rises to 73 μm² per μm³ by 5 eV. The sphere's plasmon needs ε₁ near −3.5 and a small ε₂.", "From 0.47 eV to 0.80 eV, ε₁ is negative for one polarisation and positive for another, and that is the widest of several such stretches. But to count as hyperbolic it has to be larger in size than ε₂ in both, and no such range is 0.05 eV wide. Within that stretch it comes nearest at 0.52 eV, where ε is −30 + 72i across c and 4.5 + 85i along c."]}, "run_times": {"this_property": ["r²SCAN single point with independent-particle optics (12 atoms, 256 k-points, 159 bands, k·p interpolation between the k-points): 94 s on 4 vCPUs (AMD EPYC)."]}}